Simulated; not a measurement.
{"formula": "BiCuO2", "space_group": "P2_1/m", "property": "electronic permittivity and Born charges", "method": {"name": "HSE06 perturbation theory, with the ions held, on the structure from r²SCAN+rVV10", "program": "dft", "known_error": "In our tests of HSE06 on 19 crystals without moments, the electronic permittivity was typically 2% from the measured one, and at worst 35% too low."}, "notes": ["The indices and the reflectance, at normal incidence, hold well below the gap and above the vibrations, and the polarisability is by Clausius and Mossotti's relation. A single permittivity is a mean over directions, and the single index and the reflectance follow from the mean electronic permittivity. The principal indices are listed lowest first, and the birefringence is their spread.", "Tensors have x along a and y in the plane of a and b, and a Born tensor is that of the atom at its site's listed position, with a row for each direction of the field. An element's sites are numbered in the structure's order.", "The structure's stability wasn't tested in HSE06.", "The values leave out spin–orbit coupling.", "The remaining notes are on the crystal's structure and ground state.", "r²SCAN binds monovalent Cu in oxides too weakly against divalent Cu and the metal, by about 0.1 eV for each Cu atom in our test against measurement. So it makes Cu₂O unstable against CuO and Cu, though the real one is stable.", "r²SCAN+rVV10 puts Cu's and Ag's filled d levels too high, so such a compound's gap is typically 0.8 to 1.5 eV too narrow, and can close."], "caution": "Some of these results are doubtful; see the notes after them.", "values": {"electronic_permittivity": 5.59, "refractive_index": 2.36, "principal_refractive_indices": [2.181, 2.429, 2.469], "birefringence": 0.288, "reflectance_below_the_gap": 0.164, "electronic_polarisability_Å3_per_formula_unit": 9.06, "electronic_permittivity_tensor": [[4.94, 0, -0.42], [0, 6.1, 0], [-0.42, 0, 5.72]], "born_charges_e": [{"site": "Bi", "mean": 4.25, "tensor": [[3.08, 0, -1.19], [0, 5.27, 0], [-1.16, 0, 4.39]]}, {"site": "Cu", "mean": 0.62, "tensor": [[1.4, 0, 0.47], [0, 0.15, 0], [0.37, 0, 0.31]]}, {"site": "O1", "mean": -2.45, "tensor": [[-2.26, 0, 0.33], [0, -3.06, 0], [0.46, 0, -2.04]]}, {"site": "O2", "mean": -2.42, "tensor": [[-2.23, 0, 0.39], [0, -2.36, 0], [0.34, 0, -2.66]]}]}, "structure": {"cell": {"a": 6.019, "b": 3.559, "c": 6.624, "beta": 117.71}, "sites": [["Bi", "2e", 0.0864, 0.25, 0.2723], ["Cu", "2e", 0.4667, 0.25, 0.8393], ["O", "2e", 0.1248, 0.25, 0.6964], ["O", "2e", 0.7994, 0.25, 0.9205]], "relaxed_in": "r²SCAN+rVV10", "starting_structure": "a calculated one from the Materials Project"}, "ground_state": {"method": "r²SCAN+rVV10", "program": "dft", "energy_above_hull_meV_per_atom": 63, "magnetic_order": "none"}, "notes_on_the_results": {"notes": ["Light that passes straight through the layers has indices of 2.215 and 2.469, which differ by 0.254.", "Where the gap without exact exchange is narrow or closed, as it is here, HSE06's electronic permittivity can be far off. In our test on PbS, as HSE06 relaxed it, it was 24% too low.", "The remaining notes are on the crystal's structure and ground state.", "Learned potentials relaxed some other structures of this formula and put them higher, and DFT didn't calculate them, so one may still be lower."]}, "run_times": {"this_property": ["HSE06 single point (8 atoms, 60 k-points): 18 s on 16 vCPUs (AMD EPYC).", "HSE06 DFPT permittivity and Born charges with their ground state (8 atoms, 60 k-points): 11 min on 16 vCPUs (AMD EPYC).", "Together these used 3.0 vCPU-hours."]}}